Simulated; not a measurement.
{"formula": "Pr2NiO4", "space_group": "I4/mmm", "property": "magnetic ground state among collinear orders", "method": {"name": "r²SCAN+U (U = 2.4 eV on Ni)", "program": "our DFT code", "known_error": "On oxides and halides with a U in our tests, it told rightly whether a magnet has a net moment or is an antiferromagnet in 158 of 184, missed measured ordered moments by 0.3 μB on average, and gave an order to 10 of 11 that really have none. Its competing phases and elements may have used one too. Put on one zero, their energies agreed within 0.13 meV per atom in nine of ten, but about one magnetic run in fifty ended in another state."}, "notes": ["The moments are spins alone, and a site's is that within a sphere whose radius is about 0.4 of its atom's shortest bond.", "A label such as O2 counts that element's sites, in the structure's order.", "A real form can lie above another if it is made at high pressure or temperature. DFT can also misrank two forms, as r²SCAN puts rutile above anatase, and hcp Co above bcc.", "Pr is calculated as trivalent, with its 4f electrons held in the core, so their moment and levels are left out. Its PAW file is pslibrary's, regenerated with an added f projector that was set by agreement with VASP.", "Pr's filled 4f level can really lie above the anions' bands, and narrow the gap greatly.", "In our tests on oxides of divalent Mn or Ni, the gap in r²SCAN with a U was mostly too narrow, by up to 1.8 eV."], "caution": "Some of these results are doubtful; see the notes after them.", "structure": {"cell": {"a": 3.849, "c": 12.441}, "sites": [["Pr", "4e", 0, 0, 0.3645], ["Ni", "2a", 0, 0, 0], ["O", "4c", 0, 0.5, 0], ["O", "4e", 0, 0, 0.1767]], "relaxed_in": "r²SCAN+U (U = 2.4 eV on Ni)", "starting_structure": "a calculated one from the Materials Project"}, "values": {"magnetic_order_without_4f_moments": "antiferromagnetic", "kind_of_order_is_decided_in_this_method": true, "net_moment_without_4f_moments_μB_per_formula_unit": 0.0, "site_moments_without_4f_moments_μB": {"Ni": [1.59, -1.59], "O2": [0.05, -0.05]}, "list_of_orders": [{"order": "the ground state's order (spins opposed in all of the Ni–Ni pairs at 3.86 Å and half at 6.79 Å)", "energy_meV_per_magnetic_atom": -146}, {"order": "spins opposed in half of the Ni–Ni pairs at 3.86 Å and half at 6.79 Å", "energy_meV_per_magnetic_atom": -79}, {"order": "parallel spins", "energy_meV_per_magnetic_atom": 0}, {"order": "spins opposed in none of the Ni–Ni pairs at 3.86 Å and all at 6.79 Å", "energy_meV_per_magnetic_atom": 0.1}]}, "ground_state": {"method": "r²SCAN+U", "program": "our DFT code", "energy_above_hull_meV_per_atom": 21}, "notes_on_the_results": {"notes": ["By their coarse meshes of k-points, the list's energies can be several meV off.", "Another structure of this formula, a measured one (COD 1006010) in space group Cmce, lies 8 meV per atom below the crystal.", "Spins are opposed in all of the Ni–Ni pairs at 3.85 Å and in none at 5.44 Å. The spins form alternating (110) layers, 2.7 Å apart. The pairs that O bridges at over 140° are Ni–O–Ni at 3.85 Å (180°), all opposed.", "This is the lowest state found from five collinear starts. The list's distances and energies, per Ni, are from rougher runs with fewer k-points, on the structure relaxed from parallel spins. With the two compared states relaxed and with the full k-points, this state lies 148 meV per Ni below parallel spins. The list leaves out the state without moments, which lies at +1365. In the list, the states at 0 and +0.1 are metals."]}}